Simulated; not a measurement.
{"formula": "HgIn2Te4", "space_group": "I-42m", "property": "the electronic and static permittivities, Born charges and optical vibrations at Γ", "method": {"name": "the dielectric response, starting from the crystal as relaxed in PBE", "program": "our DFT code", "run_in": "PBE", "as_run": ["Our DFT code calculated the response to a field and the vibrations at Γ by perturbation theory in PBE, for the relaxed crystal. The k-mesh may be coarse for the vibrations. It wasn't refined further, since a small error in their forces would change the static permittivity by under 4%."], "by_quantity": ["birefringence: PBE, of the electrons alone, at long wavelengths; in size", "refractive index: PBE, of the electrons alone, at long wavelengths"], "in_general": "Perturbation theory gives the electronic permittivity and, except in most magnets, the Born charges. Where it can't take the ground state's functional, another stands in. Harmonic vibrations give the ions' part. Against measurements, r²SCAN's electronic permittivity was typically 5% off (HSE06's 2%), at worst 31% high or 66% low, and the top frequency 3%. Across 120 crystals, r²SCAN's static permittivity was typically 4% off below 20, and 21% above. Our DFT code gives the electrons' response and force constants. A repeat uses VASP. Our own scripts take slopes where runs give only forces or Berry phases, impose symmetry and sum rules, find the modes, and apply Gonze and Lee's formulas.", "caveats": ["In our tests r²SCAN's ε∞ was 7% above measurement in GaAs, but 29% in Cu₂O, whose band edge has d states.", "Two orderings of Hg and In have been reported. This is the one in I-42m, and the one in I-4 is calculated apart."]}, "notes": ["Our DFT code calculated the response to a field and the vibrations at Γ by perturbation theory in PBE, for the relaxed crystal. The k-mesh may be coarse for the vibrations. It wasn't refined further, since a small error in their forces would change the static permittivity by under 4%."], "caution": "Some of these results are doubtful; see the notes after them.", "values": {"electronic_permittivity": 11.62, "static_permittivity": 16.8, "refractive_index": 3.408, "birefringence": 0.079, "lowest_optical_vibration_at_Γ_in_cm⁻¹": 38, "highest_vibration_at_Γ_without_the_longitudinal_shift_in_cm⁻¹": 166, "highest_vibration_at_Γ_with_the_longitudinal_shift_in_cm⁻¹": 179}, "structure": {"cell": {"a": 6.32, "c": 12.949}, "sites": [["Hg", "2a", 0, 0, 0], ["In", "4d", 0, 0.5, 0.25], ["Te", "8i", 0.2781, 0.2781, 0.1142]], "relaxed_in": "PBE", "starting_structure": "a guess, made by ordering Hg and In as in a defect stannite, in the cell of an entry of the Crystallography Open Database"}, "notes_on_the_results": {"notes": ["Electronic permittivity ε∞, with the ions held: 11.79 in the plane of a and b and 11.26 along c, with a mean of 11.62. Well below the gap and above the vibrations, the mean gives a refractive index of 3.408, and the birefringence is 0.079, with the lower index for a field along c. In PBE, whose gaps are usually too narrow, the least direct gap is only 0.43 eV, so the index and the figures that follow from it may be too large. In our tests r²SCAN's ε∞ was 7% above measurement in GaAs, but 29% in Cu₂O, whose band edge has d states.", "Born charges in e, as means over directions: Hg +2.77, In +2.88, Te −2.13 (principal values −2.79, −2.42 and −1.18).", "Static permittivity, with the ions free and the cell held: 16.0 in the plane of a and b and 18.3 along c, with a mean of 16.8. Of the 5.16 that the ions add to the mean, 1.58 comes from the vibration at 45 cm⁻¹ (kinetic energy 65% Hg and 32% Te), 1.53 from that at 143 cm⁻¹ (51% In and 49% Te) and 1.15 from that at 108 cm⁻¹ (61% Te and 33% Hg). The polar vibrations' mean frequency, weighted by what each adds and taken over inverse squares, is 71 cm⁻¹.", "Optical vibrations at Γ, without the longitudinal shift, in cm⁻¹: 38* (×2), 45*, 52, 60* (×2), 86, 108*, 108* (×2), 116, 118, 143* (×2), 145* (×2), 158, 166*. Those marked * are infrared-active. The lowest one's kinetic energy is 41% Hg, 34% Te and 24% In, and the highest one's 72% In and 27% Te. With the field that a long polar wave brings, the highest frequency in any direction is 179 cm⁻¹."], "on_the_method": {"caveats": ["In PBE, whose gaps are usually too narrow, the least direct gap is only 0.43 eV, so the index and the figures that follow from it may be too large."]}}, "run_times": {"this_calculation": ["Our DFT code, PBE DFPT Γ-point phonons, permittivity and Born charges with their ground state (7 atoms, 147 k-points, 1,560-point non-uniform k-mesh for the field's response in a reduced basis): 3.0 min on 16 vCPUs (AMD EPYC)."]}}